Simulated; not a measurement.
{"defect": "Al in place of Hf", "place": "1.0 Å into the amorphous HfO₂ from interface 1, amorphous InGaZn₄O₇ under amorphous HfO₂", "stack": "amorphous HfO₂ on amorphous InGaZn₄O₇", "series": ["an impurity on one Hf site of amorphous HfO₂ (at atom Hf175) in a stack of amorphous HfO₂ on amorphous InGaZn₄O₇, by its element"], "model": "The clean cell has 263 atoms and is 11.0 × 11.0 Å in the plane. It repeats 14 Å of amorphous InGaZn₄O₇ and 12 Å of amorphous HfO₂, with no vacuum. The periodic stack has 14 Å of amorphous InGaZn₄O₇ and 12 Å of amorphous HfO₂, with two abrupt interfaces and no hydrogen. Both glasses were melted and quenched together, with walls to keep their cations from mixing, on the learned potential NEP89, and then annealed on the learned potential PET-MAD, while a restraint kept the layers from polarising along the normal. This one was chosen from 10 that r²SCAN relaxed, by their energies, gaps, built-in fields and odd coordinations. r²SCAN aged it by keeping whichever of 560 local disturbances lowered it, and relaxed its atoms and its period at a fixed area. It is one model of many possible local structures.", "method": "Plane-wave PAW DFT in our DFT code, with waves that fade out about a cutoff of 510 eV and end at 561, the one k-point (¼, ¼, ¼) and 0.01 eV of Gaussian smearing. The meta-GGA r²SCAN and the screened hybrid HSE06 each relaxed all the atoms, at a fixed lattice. The learned potential PET-MAD, which knows no charge, relaxed 50 starts near this site and proposed 21 forms. Rough neutral single points, and then the relaxed states' orbitals, suggested which charges could be stable with the Fermi level between about 0.0 and 4.1 eV on HSE06's scale below. No charge past ±4 was tried, nor past ±2 in a cell that differs from the clean one only by an O atom or an added H. r²SCAN relaxed the likeliest forms, and some that were built by rule, with the charge +3, +2, +1, 0 or −1. In each charge that it held, it also relaxed any new form among the lowest two that another learned potential found from those forms and 32 or more distortions. That search had two rounds, whose starts and forms are counted together, repeats included. The second had more and other distortions, and handed up to twice as many forms to r²SCAN. HSE06 relaxed the lowest of them and further starts, with the charge +1, 0 or −1. Each charge's lowest state was then solved again, in every functional, with a free spin and a search for lower electronic states. A charge counts only if it stays at the defect. Its periodic images are removed by this study's own solution of Komsa and Pasquarello's model, with a Gaussian charge and a fitted dipole between layers of calculated permittivity, lined up at the far atoms. As a check, HSE06 relaxed each state again in a cell of twice the area, without that search. A layer's band edges are calculated apart, in the same functional on a k-mesh, and lined up by the potential at its inner atoms. They are the bulk material's, and lack a thin layer's confinement, though a monolayer's are those of the lone sheet. A crystal's have r²SCAN's shift from spin–orbit coupling, which nothing else has, and a glass's lie in the tails of its bands. No energy has vibrations or temperature.", "known_errors": "Against 10 measured levels of dangling bonds at Si and SiC under SiO₂, HSE06 was 0.58 eV off on average (28% of the gap). That failed our check, as it did no better between like cases than predicting no change. On Si its +1/0 levels were on average 0.31 eV too low (28%), and its 0/−1 levels 0.13 eV too high (12%). On SiC those of a C adatom over a second-layer C, which may not be the measured centre, were 2.01 eV too high (62%). Against 46 measured levels of main-group defects in bulk crystals, placed in the middle of such stacks' channels, HSE06 gave a value for 43, and was 0.13 eV off on average (7% of the gap). That missed our marks, but beat predicting no change between like cases. Against 24 measured levels of transition metals placed likewise, HSE06 was 0.18 eV off on average (13% of the gap). That passed our check. Against 9 measured levels in insulators, which are less surely assigned, HSE06 gave a value for 7, and was 0.54 eV off on average (8% of the insulator's calculated gap), mostly too low. That missed our marks, but beat predicting no change between like cases. Against 36 measured valence offsets at insulators, HSE06 was 0.73 eV off on average (36% of their size), mostly too low. That missed our marks, but beat predicting no change between like cases. HSE06's isotropic hyperfine couplings were a median of 22% from 9 measured ones. That missed our marks, but beat predicting no change between like cases. A 4×4 k-mesh moved r²SCAN's formation energies of seven defects by up to 0.03 eV (about 1%) in a stack on Si that is 12 Å wide, and a Si vacancy's by 0.18 eV (about 5%) in one of 11 Å. The search for forms had one round unless the method says two, and it can miss a lower one, above all in a glass. After one round, a harder search put some charge over 0.1 eV lower in r²SCAN in 18 of 70 random defects, by 0.55 eV on average (19% of those formation energies) and up to 1.3. After two, a third round did so in 8 of 50 others, by 0.47 eV on average (23% of those formation energies) and up to 1.0. A state with fewer than two unpaired electrons had our DFT code's light search for lower electronic states, and its standard one lowered none of 180 such states. In 139 defects, VASP's r²SCAN levels on the same structures differed by 0.02 eV on average (0.8% of the first layer's HSE06 gap).", "notes": ["In charge 0 the atoms ended in different forms in HSE06 and r²SCAN, so part of their difference is one of structure.", "In HSE06's charge +1 the stack's own anions have bonded to each other (O131–O210), which takes two holes. A level that makes such a bond may be the stack's own, and the search reaches it beside only some defects.", "A cell of twice the area moves HSE06's energy of charge +1 by +0.15 eV, so the values aren't converged to better than that.", "The defect may have further levels in its own layer's wider gap, since a charge whose orbital lies in the bands of amorphous InGaZn₄O₇ can't be kept on it here.", "A level within about 1 eV of an edge of amorphous HfO₂ may be that of a carrier which the glass traps by itself, beside the defect.", "In HSE06 the valence band of amorphous HfO₂ reaches into the gap of amorphous InGaZn₄O₇, to 0.27 eV, so a level or a Fermi level under that lies in that band.", "In the cell of twice the area, the stack rearranged far from the defect in charge −1, so that gives no check."], "conventions": "Edges, levels and orbitals count from each functional's own valence edge of amorphous InGaZn₄O₇, where that layer comes nearest to the defect. A formation energy has the Fermi level there, and exchanges atoms with fcc Al and hcp Hf. A solid element has its r²SCAN structure, a dense k-mesh, and no spin unless it's Cr, Mn, Fe, Co or Ni. A hybrid's energy for a metal is a doubtful zero, as the program often warned there of an unstable state, and its search lowered Co and Ni by 0.1 to 0.3 eV an atom. Atoms keep their numbers in the clean stack. The near atoms' places count from the defect's centre, with z across the layers. Each is at its periodic image nearest that, so a bond may cross the cell's edge. An IAO charge is an atom's charge in our DFT code's intrinsic atomic orbitals. A distortion includes any shift of whole layers against each other, which so small a cell can exaggerate.", "the_site_in_the_clean_stack_in_HSE06": {"atoms": [{"atom": "Hf175", "bonds_angstrom": ["O 1.939", "O 1.977", "O 2.015", "O 2.046", "O 2.187"], "iao_charge": 1.47}]}, "band_edges_eV": {"HSE06": {"amorphous InGaZn₄O₇": {"valence": 0.0, "conduction": 2.47}, "amorphous HfO₂": {"valence": 0.27, "conduction": 5.82}}, "HISS": {"amorphous InGaZn₄O₇": {"valence": 0.0, "conduction": 3.4}, "amorphous HfO₂": {"valence": 0.31, "conduction": 6.66}}, "TASK": {"amorphous InGaZn₄O₇": {"valence": 0.0, "conduction": 2.25}, "amorphous HfO₂": {"valence": 0.09, "conduction": 5.4}}, "r²SCAN": {"amorphous InGaZn₄O₇": {"valence": 0.0, "conduction": 1.32}, "amorphous HfO₂": {"valence": 0.13, "conduction": 4.57}}}, "lowest held charges as the Fermi level rises through the gap of amorphous InGaZn₄O₇": {"HSE06": ["+1", "−1"], "HISS": ["+1", "−1"], "TASK": ["+1", "−1"], "r²SCAN": ["+1", "−1"]}, "charge_transition_levels": [{"charges": "+1/0", "eV": {"HSE06": 1.78, "HISS": 2.31, "TASK": 0.53, "r²SCAN": 0.62}, "against amorphous InGaZn₄O₇": {"in the gap": ["HSE06", "HISS", "TASK", "r²SCAN"]}, "in_HSE06": {"both_charges_can_be_the_lowest": false, "mass_weighted_distortion_angstrom_root_u": 18.0, "note": "The two charges differ in their bonds, so the distortion and any relaxation energy include that rebonding, which may have a barrier.", "from the edges of amorphous InGaZn₄O₇, eV": {"over_valence": 1.78, "under_conduction": 0.69}, "from the edges of amorphous HfO₂, eV": {"over_valence": 1.51, "under_conduction": 4.04}, "eV in a cell of twice the area": 1.64}}, {"charges": "+1/−1", "eV": {"HSE06": 1.41, "HISS": 1.92, "TASK": 0.26, "r²SCAN": 0.43}, "against amorphous InGaZn₄O₇": {"in the gap": ["HSE06", "HISS", "TASK", "r²SCAN"]}, "in_HSE06": {"both_charges_can_be_the_lowest": true, "note": "The two charges differ in their bonds, so the distortion and any relaxation energy include that rebonding, which may have a barrier.", "from the edges of amorphous InGaZn₄O₇, eV": {"over_valence": 1.41, "under_conduction": 1.07}, "from the edges of amorphous HfO₂, eV": {"over_valence": 1.14, "under_conduction": 4.41}}}, {"charges": "0/−1", "eV": {"HSE06": 1.04, "HISS": 1.52, "TASK": -0.01, "r²SCAN": 0.24}, "against amorphous InGaZn₄O₇": {"in the gap": ["HSE06", "HISS", "r²SCAN"], "under the valence edge": ["TASK"]}, "in_HSE06": {"both_charges_can_be_the_lowest": false, "note": "The two charges differ in their bonds, so the distortion and any relaxation energy include that rebonding, which may have a barrier.", "from the edges of amorphous InGaZn₄O₇, eV": {"over_valence": 1.04, "under_conduction": 1.44}, "from the edges of amorphous HfO₂, eV": {"over_valence": 0.77, "under_conduction": 4.78}, "at the fixed atoms of charge 0": {"vertical_level_eV": 2.94, "relaxation_energy_eV": 1.91}}}], "U = E(q+1) + E(q−1) − 2E(q), in eV, by q": {"0": {"HSE06": -0.74, "HISS": -0.79, "TASK": -0.54, "r²SCAN": -0.38}}, "charge_states": [{"charge": "+1", "formation_energy_eV": {"HSE06": 1.78, "HISS": 1.44, "r²SCAN": 2.87}, "in_HSE06": {"net_spin_moment_mu_B": 0, "atoms": [{"atom": "Al264", "bonds_angstrom": {"O236": 1.792, "O243": 1.812, "O195": 1.868, "O210": 1.948, "O220": 2.01}, "iao_charge": 1.17}, {"atom": "Ga6", "bonds_angstrom": {"O142": 1.835, "O201": 1.872, "O104": 1.875, "O238": 1.889}, "bond_angles_degrees": [84.2, 101.3, 102.6, 111.7, 114.6, 138.0], "iao_charge": 0.97, "iao_charge_in_the_clean_stack": 0.95}, {"atom": "O131", "bonds_angstrom": {"O210": 1.446, "Hf168": 2.239, "Hf162": 2.287}, "bond_angles_degrees": [96.8, 111.5, 122.6], "iao_charge": -0.45, "iao_charge_in_the_clean_stack": -0.83}, {"atom": "Zn37", "bonds_angstrom": {"O117": 1.984, "O220": 2.009, "O137": 2.049, "O127": 2.077}, "bond_angles_degrees": [95.4, 97.1, 100.2, 110.7, 117.0, 130.5], "iao_charge": 1.49, "iao_charge_in_the_clean_stack": 1.5}, {"atom": "O210", "bonds_angstrom": {"O131": 1.446, "Al264": 1.948, "Hf182": 2.545, "Hf158": 2.78}, "bond_angles_degrees": [79.4, 90.5, 111.1, 111.5, 112.2, 135.8], "iao_charge": -0.49, "iao_charge_in_the_clean_stack": -0.84}, {"atom": "Hf164", "bonds_angstrom": {"O184": 2.028, "O77": 2.037, "O72": 2.083, "O219": 2.12, "O218": 2.127, "O135": 2.199}, "iao_charge": 1.56, "iao_charge_in_the_clean_stack": 1.55}, {"atom": "O233", "bonds_angstrom": {"Hf181": 1.953, "Hf182": 2.131, "Hf161": 2.257}, "bond_angles_degrees": [94.6, 130.1, 133.5], "iao_charge": -0.75, "iao_charge_in_the_clean_stack": -0.75}, {"atom": "Hf170", "bonds_angstrom": {"O239": 2.015, "O250": 2.049, "O262": 2.091, "O225": 2.131, "O234": 2.164, "O245": 2.265}, "iao_charge": 1.59, "iao_charge_in_the_clean_stack": 1.57}], "new_bonds_angstrom": {"Ga6–O238": 1.89, "O131–O210": 1.45, "Hf158–O210": 2.78, "Hf181–O237": 2.51, "O195–Al264": 1.87, "O210–Al264": 1.95, "O220–Al264": 2.01, "O236–Al264": 1.79, "O243–Al264": 1.81}, "broken_bonds_angstrom": {"Ga6–O131": 2.8, "Zn37–O210": 2.66, "Hf164–O233": 2.84, "Hf170–O238": 3.15, "Hf181–O251": 3.06}, "largest_move_of_a_host_atom_angstrom": {"within 5 Å": 0.88, "beyond": 0.49}, "included_correction_for_periodic_images_eV": -0.03, "near_atoms_angstrom": {"Al264": [-0.21, -0.28, -0.46], "O195": [0.37, 0.22, 1.24], "O243": [1.48, 0.09, -1.0], "O236": [-1.32, 1.08, -0.86], "O210": [-0.98, -1.85, 0.39], "O220": [-0.41, -1.24, -2.21], "Hf150": [1.91, 1.52, 1.65], "Hf158": [-0.42, -0.81, 2.9], "O131": [-2.41, -1.94, 0.16], "O191": [1.74, 2.71, 0.01], "Zn36": [1.28, -0.45, -2.96], "Zn29": [2.05, 1.95, -1.76], "Zn24": [-0.76, 2.31, -2.38], "O139": [-2.15, 0.32, 2.62], "Hf174": [3.33, -0.8, -0.75], "O213": [0.69, -2.4, 2.49], "Hf145": [-3.06, 1.97, -0.24], "Zn37": [-0.32, -3.21, -1.81], "O245": [3.66, 0.7, 0.66], "O238": [-3.91, 0.1, 0.2], "Hf168": [-3.56, -1.11, 1.89], "O77": [-2.08, -2.18, 2.9], "Hf182": [-0.07, -3.92, 1.56], "O117": [0.68, -4.2, -0.41], "Ga6": [-4.27, -0.65, -1.49], "O104": [-3.32, -1.52, -2.86], "O239": [3.47, 1.34, 3.06], "O201": [-4.28, 1.12, -2.07], "O127": [-2.12, -4.19, -1.5], "Hf162": [-3.52, -3.93, 0.02], "O137": [0.26, -4.26, -3.47], "O142": [5.08, -1.44, -1.65], "Hf161": [-2.2, 4.71, 2.09], "O234": [4.06, 3.62, 1.53], "O250": [-4.94, 0.12, 2.75], "O225": [-5.1, 2.61, 0.19], "Hf170": [5.12, 1.79, 2.0], "O233": [-0.79, -4.98, 3.26], "Hf164": [-3.02, -3.47, 4.17], "O218": [-4.71, -2.48, 3.36], "O262": [-4.71, 2.9, 3.33], "O184": [-3.37, -1.91, 5.41], "O72": [-1.5, -3.67, 5.58], "Hf181": [-0.16, -5.14, 5.11], "O219": [-3.56, -5.4, 3.47], "O135": [-4.03, -4.53, 5.82]}}, "change of HSE06's formation energy in a cell of twice the area, eV": 0.15, "higher_forms_without_the_electronic_search": {"HSE06": [{"eV_higher": 0.2, "net_spin_moment_mu_B": 0, "new_bonds_angstrom": {"Ga6–O238": 1.87, "Zn59–O122": 2.24, "O77–Hf182": 2.81, "O131–O210": 1.46, "O131–Al264": 1.94, "Hf181–O237": 2.54, "O195–Al264": 1.89, "O210–Al264": 2.01, "O220–Al264": 2.04, "O236–Al264": 1.82, "O243–Al264": 1.84}, "broken_bonds_angstrom": {"Ga6–O131": 3.14, "O131–Hf162": 3.35, "Hf170–O238": 3.32, "Hf181–O251": 3.02}}], "r²SCAN": [{"eV_higher": 0.15, "net_spin_moment_mu_B": 0, "new_bonds_angstrom": {"Ga6–O238": 1.88, "Zn59–O122": 2.24, "O77–Hf182": 2.77, "O131–O210": 1.5, "O131–Al264": 1.95, "O195–Al264": 1.9, "O210–Al264": 2.0, "O220–Al264": 2.06, "O236–Al264": 1.82, "O243–Al264": 1.84}, "broken_bonds_angstrom": {"Ga6–O131": 3.11, "O131–Hf162": 3.35, "Hf170–O238": 3.29, "Hf181–O251": 2.99}}, {"eV_higher": 0.21, "net_spin_moment_mu_B": 0, "new_bonds_angstrom": {"Ga6–O238": 1.91, "Zn31–O104": 2.05, "Zn50–O131": 1.91, "Zn53–O131": 2.21, "O94–Hf153": 2.72, "Hf158–O210": 2.31, "Hf168–O210": 2.21, "Hf172–O250": 2.72, "O195–O243": 1.48, "O210–Al264": 1.75, "O220–Al264": 1.81, "O236–Al264": 1.76, "O243–Al264": 1.84}, "broken_bonds_angstrom": {"Zn29–O243": 3.38, "Zn36–O243": 2.85, "Zn37–O210": 3.4, "Zn50–O104": 2.79, "O70–Hf153": 2.96, "O119–Hf171": 2.99, "O131–Hf168": 3.74, "Hf157–O250": 3.02, "Hf164–O233": 2.9, "Hf170–O238": 3.64, "Hf181–O251": 3.0, "Hf182–O210": 2.97}}, {"eV_higher": 0.29, "net_spin_moment_mu_B": 0, "new_bonds_angstrom": {"O195–Al264": 1.86, "O210–O213": 1.51, "O210–Al264": 1.98, "O220–Al264": 2.04, "O236–Al264": 1.81, "O243–Al264": 1.78}, "broken_bonds_angstrom": {"Zn37–O210": 2.9}}, {"eV_higher": 0.51, "net_spin_moment_mu_B": 0, "new_bonds_angstrom": {"O195–O243": 1.49, "O210–Al264": 1.74, "O220–Al264": 1.82, "O236–Al264": 1.79, "O243–Al264": 1.85}, "broken_bonds_angstrom": {"Ga3–O67": 2.63, "Zn29–O243": 2.99, "Zn36–O243": 2.78}}]}}, {"charge": "0", "formation_energy_eV": {"HSE06": 3.56, "HISS": 3.75, "r²SCAN": 3.49}, "in_HSE06": {"net_spin_moment_mu_B": 1, "atoms": [{"atom": "Al264", "bonds_angstrom": {"O243": 1.757, "O195": 1.76, "O236": 1.791, "O210": 1.834}, "bond_angles_degrees": [92.0, 99.8, 109.6, 111.8, 117.8, 120.8], "iao_charge": 1.2}, {"atom": "O213", "bonds_angstrom": {"Hf182": 2.034, "Hf158": 2.061}, "bond_angles_degrees": [118.5], "iao_charge": -0.58, "iao_charge_in_the_clean_stack": -0.74}, {"atom": "O210", "bonds_angstrom": {"Al264": 1.834, "Hf182": 2.241, "Hf158": 2.464}, "bond_angles_degrees": [91.7, 96.7, 155.8], "iao_charge": -0.69, "iao_charge_in_the_clean_stack": -0.84}, {"atom": "Zn37", "bonds_angstrom": {"O220": 1.911, "O117": 1.984, "O127": 2.022, "O137": 2.066}, "bond_angles_degrees": [96.9, 100.6, 101.1, 101.6, 121.3, 129.5], "iao_charge": 1.49, "iao_charge_in_the_clean_stack": 1.5}, {"atom": "Hf150", "bonds_angstrom": {"O80": 2.012, "O195": 2.023, "O191": 2.038, "O239": 2.058, "O245": 2.228, "O234": 2.393}, "iao_charge": 1.55, "iao_charge_in_the_clean_stack": 1.57}, {"atom": "O196", "bonds_angstrom": {"Hf159": 2.076, "Hf163": 2.092, "Hf158": 2.149}, "bond_angles_degrees": [108.5, 124.0, 126.6], "iao_charge": -0.77, "iao_charge_in_the_clean_stack": -0.8}], "new_bonds_angstrom": {"Hf158–O210": 2.46, "O195–Al264": 1.76, "O210–Al264": 1.83, "O236–Al264": 1.79, "O243–Al264": 1.76}, "broken_bonds_angstrom": {"Zn37–O210": 3.23, "Hf150–O196": 2.9}, "largest_move_of_a_host_atom_angstrom": {"within 5 Å": 0.87, "beyond": 0.18}, "hirshfeld_spins": {"O213": 0.5, "O210": 0.46}, "hyperfine_couplings_MHz": [{"atom": "O210", "isotope": "O-17", "isotropic": -62.5, "principal_values": [-220.9, 15.5, 17.9]}, {"atom": "O213", "isotope": "O-17", "isotropic": -40.4, "principal_values": [-213.7, 45.3, 47.4]}, {"atom": "Hf182", "isotope": "Hf-177", "isotropic": -24.7, "principal_values": [-25.4, -24.7, -24.2]}, {"atom": "O131", "isotope": "O-17", "isotropic": -6.7, "principal_values": [-11.8, -4.2, -4.1]}], "localised_orbitals": [{"eV": 2.59, "spin": "down", "filling": 0.0, "share_on_the_near_atoms": 0.93, "largest_shares": {"O213": 0.44, "O210": 0.42}}], "included_correction_for_periodic_images_eV": -0.01, "near_atoms_angstrom": {"Al264": [0.0, 0.0, 0.0], "O243": [1.49, 0.07, -0.93], "O195": [0.58, 0.63, 1.54], "O236": [-1.25, 1.1, -0.66], "O210": [-0.46, -1.61, 0.75], "Hf158": [-0.47, -0.63, 3.01], "Zn36": [1.3, -0.47, -2.9], "O220": [-0.25, -1.59, -2.83], "Zn24": [-0.75, 2.23, -2.31], "Hf150": [2.2, 1.84, 1.64], "O191": [1.76, 2.83, -0.08], "O139": [-2.11, 0.49, 2.63], "O213": [0.7, -2.26, 2.52], "Zn29": [2.14, 2.04, -1.84], "O131": [-3.12, -1.63, -0.28], "Hf174": [3.41, -0.8, -0.75], "Hf145": [-3.0, 2.11, -0.08], "Zn37": [-0.41, -3.3, -1.99], "O245": [3.83, 0.81, 0.54], "Hf182": [-0.13, -3.73, 1.39], "O196": [0.9, 0.72, 3.98], "O117": [0.67, -4.1, -0.53], "O80": [1.66, 3.25, 2.97], "O239": [3.56, 1.2, 3.05], "O127": [-2.22, -4.13, -1.62], "Hf159": [0.46, 2.62, 4.71], "Hf163": [2.81, 0.18, 4.64], "O234": [3.93, 3.48, 1.53], "O137": [0.23, -4.42, -3.61]}}, "change of HSE06's formation energy in a cell of twice the area, eV": 0.02}, {"charge": "−1", "formation_energy_eV": {"HSE06": 4.6, "HISS": 5.27, "r²SCAN": 3.73}, "in_HSE06": {"net_spin_moment_mu_B": 0, "atoms": [{"atom": "Al264", "bonds_angstrom": {"O195": 1.769, "O243": 1.773, "O210": 1.774, "O236": 1.81}, "bond_angles_degrees": [98.4, 103.0, 108.5, 109.4, 112.5, 122.0], "iao_charge": 1.16}, {"atom": "Zn37", "bonds_angstrom": {"O220": 1.939, "O210": 1.989, "O117": 2.047, "O127": 2.061}, "bond_angles_degrees": [84.9, 96.3, 110.0, 114.1, 116.8, 130.9], "iao_charge": 1.5, "iao_charge_in_the_clean_stack": 1.5}, {"atom": "O137", "bonds_angstrom": {"Zn28": 1.873, "In14": 2.086, "In21": 2.204}, "bond_angles_degrees": [92.3, 117.7, 135.9], "iao_charge": -1.04, "iao_charge_in_the_clean_stack": -1.09}], "new_bonds_angstrom": {"O195–Al264": 1.77, "O210–Al264": 1.77, "O236–Al264": 1.81, "O243–Al264": 1.77}, "broken_bonds_angstrom": {"Zn37–O137": 2.98}, "largest_move_of_a_host_atom_angstrom": {"within 5 Å": 0.67, "beyond": 0.38}, "included_correction_for_periodic_images_eV": 0.01, "near_atoms_angstrom": {"Al264": [-0.03, -0.08, -0.06], "O195": [0.55, 0.48, 1.51], "O243": [1.48, 0.13, -0.98], "O236": [-1.27, 1.09, -0.66], "O210": [-0.41, -1.79, 0.23], "Hf158": [-0.44, -0.67, 3.1], "Hf150": [2.14, 1.75, 1.65], "Zn37": [-0.52, -2.82, -1.46], "Zn36": [1.3, -0.41, -2.93], "Zn24": [-0.77, 2.25, -2.3], "O191": [1.75, 2.82, -0.04], "O139": [-2.12, 0.46, 2.63], "O220": [-0.19, -1.66, -2.98], "Zn29": [2.12, 2.06, -1.83], "O213": [0.61, -2.26, 2.67], "Hf174": [3.38, -0.81, -0.75], "O131": [-3.18, -1.63, -0.3], "Hf145": [-2.98, 2.13, -0.07], "O117": [0.7, -4.16, -0.51], "O127": [-2.17, -4.06, -1.58], "In14": [1.7, -3.06, -3.86], "Zn28": [0.72, 4.73, -3.37], "O137": [0.21, -4.52, -3.8], "In21": [-1.38, -5.21, -5.16]}}, "higher_forms_without_the_electronic_search": {"HSE06": [{"eV_higher": 0.04, "net_spin_moment_mu_B": 0, "new_bonds_angstrom": {"O82–Hf152": 2.79, "Hf158–O210": 2.22, "Hf168–O210": 2.15, "O195–Al264": 1.77, "O210–Al264": 1.76, "O236–Al264": 1.77, "O243–Al264": 1.79}, "broken_bonds_angstrom": {"Zn37–O210": 3.75, "Hf150–O196": 3.01, "Hf168–O218": 3.41, "Hf182–O210": 3.18}}], "r²SCAN": [{"eV_higher": 0.08, "net_spin_moment_mu_B": 0, "new_bonds_angstrom": {"Hf158–O210": 2.23, "Hf168–O210": 2.15, "O195–Al264": 1.77, "O210–Al264": 1.77, "O236–Al264": 1.77, "O243–Al264": 1.79}, "broken_bonds_angstrom": {"Zn37–O210": 3.73, "Hf150–O196": 3.02, "Hf168–O218": 3.42, "Hf182–O210": 3.15}}, {"eV_higher": 0.22, "net_spin_moment_mu_B": 0, "new_bonds_angstrom": {"Hf158–O210": 2.37, "O195–Al264": 1.78, "O210–Al264": 1.77, "O236–Al264": 1.8, "O243–Al264": 1.78}, "broken_bonds_angstrom": {"Zn37–O210": 3.21, "Hf150–O196": 2.95, "Hf182–O192": 2.99}}, {"eV_higher": 1.23, "net_spin_moment_mu_B": 0, "new_bonds_angstrom": {"Zn29–O122": 2.0, "Zn37–O131": 2.09, "O82–Hf152": 2.46, "O94–Hf153": 2.76, "Hf158–O210": 2.27, "Hf171–O202": 2.46, "O191–Al264": 1.81, "O195–Al264": 1.74, "O236–Al264": 1.74, "O243–Al264": 1.75}, "broken_bonds_angstrom": {"Zn29–O191": 2.93, "Zn32–O241": 2.76, "Zn37–O117": 3.04, "Zn37–O137": 3.93, "O119–Hf171": 3.18, "Hf161–O251": 2.84}}]}}], "to_add_to_HSE06's_formation_energies_eV": {"with Hf from amorphous HfO₂ that is in equilibrium with the element O": -10.39}, "charges_tried_and_not_held": {"r²SCAN": {"+3": "a hole lay in the stack's own filled states, wholly or in part", "+2": "a hole lay in the stack's own filled states, wholly or in part"}}, "agreement_of_the_functionals": {"formation_energies_of_one_sign": "3 of 3"}, "run_times": ["r²SCAN relaxation in our DFT code, 20 runs (263 atoms): 108 to 1,835 s each on 16 vCPUs (AMD EPYC, Intel Xeon, Intel Xeon 6975P-C).", "search of the defect's forms with the learned potential PET-MAD, 2 runs (263 atoms): 220 to 340 s each on 16 vCPUs (AMD EPYC).", "r²SCAN single point with a search for lower states in our DFT code, 4 runs (263 atoms): 173 to 374 s each on 32 vCPUs (AMD EPYC, AMD EPYC 9755).", "r²SCAN rough single points on the proposed forms in our DFT code, 5 runs (263 atoms): 117 to 440 s each on 16 vCPUs (AMD EPYC, AMD EPYC 9755).", "relaxations with a learned potential, and not DFT, 6 runs (263 atoms): 11 to 20 s each on one shared H100.", "HSE06 relaxation in our DFT code, 2 runs (263 to 526 atoms): 42 to 44 s each on one H200.", "HSE06 single point with a search for lower states in our DFT code, 4 runs (263 atoms): 1,211 to 4,592 s each on 32 vCPUs (AMD EPYC, Intel Xeon).", "HSE06 relaxation in our DFT code, 7 runs (263 atoms): 337 to 1,861 s each on 32 vCPUs (AMD EPYC, Intel Xeon).", "HISS single point with a search for lower states in our DFT code, 3 runs (263 atoms): 80 to 90 s each on one H100.", "HISS single point with a search for lower states in our DFT code (263 atoms): 1,617 s on 32 vCPUs (AMD EPYC).", "TASK single point with a search for lower states in our DFT code, 3 runs (263 atoms): 21 to 24 s each on one H100.", "TASK single point with a search for lower states in our DFT code (263 atoms): 174 s on 32 vCPUs (AMD EPYC).", "HSE06 single point with a search for lower states in our DFT code (263 atoms): 76 s on one H100.", "r²SCAN relaxation in our DFT code (263 atoms): 17 s on one H100.", "HSE06 relaxation in our DFT code, 3 runs (526 atoms): 78 to 223 s each on one H100."]}